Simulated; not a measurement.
{"formula": "La2Ni4ZnP3", "space_group": "P-4m2", "property": "Bader charges", "method": {"name": "r²SCAN, with Bader's analysis of the density", "program": "our DFT code", "known_error": "In our tests on over 100 crystals, our DFT code's and VASP's mean charges of an element differed by 0.01 e in the median, and by about 0.3 e at most, in perchlorates, where our DFT code's match a calculation with all the electrons."}, "notes": ["Sites are numbered by element in the order of the structure's list, and are given only where an element's atoms differ by 0.05 e or more.", "A Bader charge is not an oxidation state: in a salt it's usually smaller, and in an alloy it also counts how the atoms share the space.", "Our own script averages the atoms' charges, and gives any maximum of the density on a bond between two like atoms of a non-metal or metalloid to those atoms.", "Electrons between the atoms, as in an electride, count as an atom's unless the density has a maximum there."], "structure": {"cell": {"a": 4.062, "c": 9.433}, "sites": [["La", "2g", 0, 0.5, 0.2438], ["Ni", "1a", 0, 0, 0], ["Ni", "1b", 0.5, 0.5, 0], ["Ni", "2g", 0, 0.5, 0.6258], ["Zn", "1c", 0.5, 0.5, 0.5], ["P", "1d", 0, 0, 0.5], ["P", "2g", 0, 0.5, 0.8733]], "relaxed_in": "r²SCAN", "starting_structure": "a calculated one from the Alexandria database"}, "values": {"mean_charges_e": {"La": 1.53, "Ni": -0.14, "Zn": 0.13, "P": -0.88}, "charges_of_unlike_sites_e": {"Ni1": -0.02, "Ni2": 0.0, "Ni3": -0.26, "P1": -0.82, "P2": -0.91}, "mean_basin_volumes_Å3": {"La": 19.4, "Ni": 12.7, "Zn": 13.1, "P": 17.7}}, "ground_state": {"method": "r²SCAN", "program": "our DFT code", "energy_above_hull_meV_per_atom": 58, "magnetic_order": "none"}, "run_times": {"this_property": ["Our DFT code, r²SCAN single point with Bader charges (10 atoms, 576 k-points): 51 s on 4 vCPUs (AMD EPYC)."]}}